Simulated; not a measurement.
{"formula": "K2CuRhCl6", "space_group": "Fm-3m", "property": "band gap", "method": {"name": "HSE06, without phonons or spin–orbit coupling, but for the values that name the coupling", "program": "dft", "known_error": "In our tests on 13 compounds of Ru, Rh or Os without moments, to which it gave under 2.3 eV, HSE06's gap was always wider than the measured one, by 0.35 eV on average."}, "notes": ["The remaining notes are on the crystal's structure and ground state.", "r²SCAN binds monovalent Cu in halides too weakly against divalent Cu and the metal, by 0.3 to 0.5 eV for each Cu atom in our tests against measurement. So it makes the real CuCl, CuBr and CuI unstable, and halides with less Cu too stable."], "structure": {"cell": {"a": 9.672}, "sites": [["K", "8c", 0.25, 0.25, 0.25], ["Cu", "4a", 0, 0, 0], ["Rh", "4b", 0.5, 0.5, 0.5], ["Cl", "24e", 0.2537, 0, 0]], "relaxed_in": "r²SCAN", "starting_structure": "a calculated one from the Alexandria database"}, "values": {"band_gap_eV": 1.46, "gap_type": "indirect", "valence_top_at": "L", "conduction_bottom_at": "X", "least_direct_gap_eV": 2.06, "least_direct_gap_at": "X", "band_gap_with_spin_orbit_eV": 1.44}, "ground_state": {"method": "r²SCAN", "program": "dft", "energy_above_hull_meV_per_atom": 19, "band_gap_eV": 0.59, "magnetic_order": "none"}, "notes_on_the_results": {"notes": ["The gap with spin–orbit coupling is HSE06's, less the 0.02 eV that the coupling takes from the gap in r²SCAN on this structure."]}, "run_times": {"this_property": ["HSE06 single point (10 atoms, 4×4×4 k-mesh): 11 s on 16 vCPUs (Intel Xeon).", "r²SCAN+SOC single point with band energies (10 atoms, 4×4×4 k-mesh, with a search for the band edges over many further k-points): 7 s on 16 vCPUs (Intel Xeon).", "Together these used 4.8 vCPU-minutes.", "Of these, the runs added for a study of the band edges with spin–orbit coupling (methods run: r²SCAN+SOC) used 1.9 vCPU-minutes.", "A calculation may also rest on runs that weren't added for it."]}}